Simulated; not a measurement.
{"formula": "ScHfCu2", "space_group": "Fm-3m", "property": "orbital make-up of the electronic states", "method": {"name": "r²SCAN, with Löwdin's projections of the states", "program": "our DFT code", "known_error": "In our tests on 61 crystals, our DFT code and VASP agreed within 0.05 eV on a centre and 1 point on a share nine times in ten, but another choice of orbitals often changes a share by 10 to 60% of itself, and typically moves a centre by 0.1 eV, or by 0.3 for an early metal's d and 0.7 for a metal's p."}, "notes": ["Our DFT code projects the states on free atoms' orbitals, made orthogonal by Löwdin's method, and our own script averages over energy, so counts and shares are approximate.", "A shell's centre is the mean energy of the middle 80% of its filled states, over all its element's atoms, and its marks are the means around their 10% and 90% points. Its count includes its share of the bonds, so a formally empty shell has one too.", "Energies are from the Fermi level, and states are counted down to −12 eV, or −17 for Sc 3d and Hf 5d. A shell may have gaps between its marks, so its centre is a mean and needn't be a level. Weight in a distant band can pull a mark far out, and the centre too.", "Densities of states are of both spins, and are converged to about 5%, except beside narrow peaks and in dips. Those at the Fermi level are averaged over about 0.1 eV, so beside a steep edge they take in its tail.", "The rest of the states lies in shells that aren't named, such as most elements' outer s, or in no orbital, as between the atoms. Most metals' empty p shells aren't projected on, so their neighbours' counts and shares take in part of that weight.", "The d shell of Sc is wide enough to take in part of the neighbours' states, so its weight in the filled states and at the Fermi level can be too high.", "These states are calculated without spin–orbit coupling, which would split Hf 5d."], "structure": {"cell": {"a": 6.454}, "sites": [["Sc", "4a", 0, 0, 0], ["Hf", "4b", 0.5, 0.5, 0.5], ["Cu", "8c", 0.25, 0.25, 0.25]], "relaxed_in": "r²SCAN", "starting_structure": "a calculated one from the Alexandria database"}, "values": {"filled_shells": {"Sc 3d": {"electrons_per_atom": 1.9, "centre_eV": -2.24, "lower_mark_eV": -4.6, "upper_mark_eV": -0.3}, "Hf 5d": {"electrons_per_atom": 3.3, "centre_eV": -2.25, "lower_mark_eV": -4.6, "upper_mark_eV": -0.3}, "Cu 3d": {"electrons_per_atom": 9.6, "centre_eV": -3.57, "lower_mark_eV": -4.2, "upper_mark_eV": -2.8}}, "states_at_the_fermi_level_per_eV_per_atom": 0.81, "mean_states_per_eV_per_atom_in_ranges_from_the_fermi_level": {"−1.5 to 0 eV": 0.62, "−0.3 to 0 eV": 0.67, "0 to 0.3 eV": 1.38, "0 to 1.5 eV": 0.87}, "shares_at_the_fermi_level_percent": {"Hf 5d": 43, "Sc 3d": 25, "Cu 3d": 9, "the rest": 23}, "states_at_the_fermi_level_per_eV_per_atom_of_its_element": {"Sc 3d": 0.82, "Hf 5d": 1.39, "Cu 3d": 0.14}}, "ground_state": {"method": "r²SCAN", "program": "our DFT code", "energy_above_hull_meV_per_atom": 61, "magnetic_order": "none"}, "notes_on_the_results": {"notes": ["Within 1.5 eV of the Fermi level the density of states, per eV and atom and averaged over about 0.1 eV, is highest (1.94) at +0.30 eV. It stays above half of that from +0.08 to +0.42 eV. Within 1.5 eV of the Fermi level it is lowest (0.11) at +0.75 eV."]}, "run_times": {"this_property": ["Our DFT code, r²SCAN single point with density of states (4 atoms, 10×10×10 k-mesh, 18×18×18 k-mesh for the density of states): 15 s on 4 vCPUs (AMD EPYC)."]}}